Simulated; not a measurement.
{"formula": "KAg3Mn(CN)6", "space_group": "P312", "property": "relaxed structure and formation energy", "method": {"name": "r²SCAN", "program": "dft", "known_error": "On compounds other than oxides and halides in our tests, it missed measured formation enthalpies by 0.06 eV per atom and volumes by 1.6% on average. Its competing phases and elements may have used any of our builds. Put on one zero, their energies agreed within 0.13 meV per atom in nine of ten, but about one magnetic run in fifty ended in another state."}, "notes": ["A learned potential took the relaxation's first steps, and DFT finished it. No distortion of lower symmetry was looked for, except any that an order of spins or orbitals brings, so the crystal may be unstable against one.", "The hull is built from a list of measured and predicted phases of these elements, in the same method. Most of those were relaxed by a learned potential and then loosely by DFT, which in a few left the potential's cell as it was.", "In our tests the cohesive energies of 22 transition metals missed by 0.4 eV per atom on average, and a compound carries its elements' errors in proportion.", "Our list of phases has no other structure of this formula, so none was compared.", "Its gap is called direct or indirect in the zone of the magnetic cell, which is twice as large as the crystal's primitive cell and folds its bands.", "r²SCAN can choose the wrong magnetic order, or give one to a crystal that really has none."], "caution": "Some of these results are doubtful; see the notes after them.", "structure": {"cell": {"a": 6.757, "c": 8.212}, "sites": [["K", "1a", 0, 0, 0], ["Ag", "3k", 0.8263, 0.1737, 0.5], ["Mn", "1c", "1/3", "2/3", 0], ["C", "6l", 0.3398, 0.0166, 0.2857], ["N", "6l", 0.0756, 0.4066, 0.1643]], "relaxed_in": "r²SCAN", "before_relaxation": {"source": "a measured one from the Crystallography Open Database", "space_group": "P312", "cell": {"a": 6.922, "c": 8.147}, "sites": [["K", "1a", 0, 0, 0], ["Ag", "3k", 0.8283, 0.1717, 0.5], ["Mn", "1c", "1/3", "2/3", 0], ["C", "6l", 0.3375, 0.0135, 0.2843], ["N", "6l", 0.0783, 0.4077, 0.1664]]}}, "values": {"formation_energy_eV_per_atom": 0.133, "energy_above_hull_meV_per_atom": 298, "cohesive_energy_eV_per_atom": 4.99, "band_gap_eV": 1.97, "gap_is_direct": true, "least_direct_gap_eV": 1.97, "density_g_per_cm3": 2.93, "volume_Å3_per_atom": 19.1, "magnetic_order": "antiferromagnetic", "kind_of_order_is_decided_in_this_method": true, "net_moment_μB_per_formula_unit": 0.0, "dimensions_of_bonding": 3, "is_polar": false, "nearest_neighbours_Å": {"C–N": 1.16, "Ag–C": 2.04, "Mn–N": 2.21, "K–N": 2.87}, "neighbours": {"K": "6 N at 2.87 Å and 6 C at 3.25 Å", "Ag": "2 C at 2.04 Å (178° apart)", "Mn": "6 N at 2.21 Å [MnN₆ octahedron, angles 87 to 94°]", "C": "1 N at 1.16 Å, 1 Ag at 2.04 Å (N–C–Ag 179°) and 1 K at 3.25 Å", "N": "1 C at 1.16 Å, 1 Mn at 2.21 Å (C–N–Mn 158°) and 1 K at 2.87 Å"}, "shortest_distances_of_other_pairs_Å": {"Ag–Ag": 3.24, "K–Mn": 3.9}, "lowest_mixture_of_other_formulas": [{"formula": "KC2N3", "space_group": "P2_1/c", "share_of_atoms": 0.353, "formation_energy_eV_per_atom": -0.256, "structure_is_from": "the Materials Project"}, {"formula": "MnCN2", "space_group": "P6_3/mmc", "share_of_atoms": 0.235, "formation_energy_eV_per_atom": -0.31, "structure_is_from": "our own calculations"}, {"formula": "Ag", "share_of_atoms": 0.176}, {"formula": "C", "share_of_atoms": 0.176}, {"formula": "N2", "space_group": "Pa-3", "share_of_atoms": 0.059, "formation_energy_eV_per_atom": -0.016, "structure_is_from": "the Materials Project"}], "energy_above_that_mixture_meV_per_atom": 298}, "measured": ["Measured at an unlisted temperature: a = 6.922 Å and c = 8.147 Å (Geiser and Schlueter, Acta Crystallographica C, 2003; COD 2013107). The relaxed volume is 4.0% smaller. In the measured cell, the relaxed fractional coordinates put every atom within 0.03 Å of its measured place. One C atom's nearest N in the measured crystal lies at 1.14 Å, and in the relaxed one those two lie 1.16 Å apart. Either the calculation or the measurement may be at fault, since published coordinates are often much less sure than the cell.", "Measured: volume 19.88 Å³/atom (293 K, diffraction)."], "notes_on_the_results": {"notes": ["The lowest orders that were compared lie within 1 meV per magnetic atom of each other, so in this method the crystal would order only below about 10 K, if at all, unless other pairs of spins couple more strongly.", "The formation energy is relative to bcc K, fcc Ag, antiferromagnetic δ-Mn (lower in r²SCAN than its usual form), graphite and N₂ molecules.", "The MnCN₂ in the mixture lies 6 meV per atom below a measured form, which is in space group R-3m (COD 1100721).", "The relaxed crystal is itself among the listed phases, one from the Materials Project, and the Materials Project or the COD lists a sample in its space group.", "Without a U, the gap in r²SCAN of a compound with moments on an open d shell can be several times too narrow."]}, "run_times": {"relaxation_and_ground_state": ["r²SCAN single point, 7 runs (spin-polarised): from 9 s (17 atoms, 24 k-points, light settings) to 48 s (17 atoms, 150 k-points) on 4 vCPUs, summing to 2.7 min.", "r²SCAN single point (34 atoms, 75 k-points, spin-polarised): 35 s on 16 vCPUs (Intel Xeon Platinum 8259CL).", "r²SCAN relaxation (17 atoms, 48 k-points, spin-polarised, 7 steps): 5 s on one H100 GPU.", "r²SCAN single point with band energies, 2 runs (34 atoms, 75 k-points, spin-polarised): 2.1 min (bands at 28 k-points) and 2.4 min (bands at 12 k-points) on 4 vCPUs (Intel Xeon 6975P-C).", "Together these used 38 vCPU-minutes and 5 s of an H100."]}}